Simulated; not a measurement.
{"formula": "Sr6Si2NCl", "space_group": "Fm-3m", "property": "refractive index and optical absorption", "method": {"name": "r²SCAN+rVV10 by independent particles, moved to HSE06's gap, without excitons, local fields, phonons or spin–orbit coupling", "program": "dft", "known_error": "In our tests on 54 crystals with direct gaps over 1.2 eV, it missed the refractive index measured below the gap by 3% on average, while Abbe numbers were about a quarter too high, and absorption near the edge was often only half the measured."}, "caution": "Some of these results are doubtful; see the notes after them.", "structure": {"cell": {"a": 10.59}, "sites": [["Sr", "24e", 0.2339, 0, 0], ["Si", "8c", 0.25, 0.25, 0.25], ["N", "4a", 0, 0, 0], ["Cl", "4b", 0.5, 0.5, 0.5]], "relaxed_in": "r²SCAN+rVV10", "starting_structure": "a guess, made by putting other elements into a known structure and scaling its cell"}, "values": {"refractive_index_at_long_wavelengths": 3.84, "electronic_permittivity": 14.7, "refractive_index_at_589_nm": 3.37, "abbe_number": null, "onset_of_direct_absorption_at_1_per_μm_eV": 0.48, "onset_above_band_gap_eV": 0.01, "onset_of_direct_absorption_at_10_per_μm_eV": 1.0, "direct_absorption_at_589_nm_per_μm": 35, "efficiency_of_an_ideal_solar_cell_0.5_μm_thick_by_direct_absorption_percent": 13.2}, "ground_state": {"method": "r²SCAN+rVV10", "program": "dft", "energy_above_hull_meV_per_atom": 153, "magnetic_order": "none"}, "notes_on_the_results": {"notes": ["Every transition is moved up by 0.18 eV, which makes the least direct gap 0.47 eV, as in HSE06. That is also its band gap.", "The transition across r²SCAN+rVV10's least direct gap, at Γ, is allowed: its Kane energy 2|p|²/m is 3.22 eV, as a mean over polarisations. Several states lie at each end, and the Kane energy is summed over those at one end.", "Up to 7 eV, the mean ε₂, smoothed by 0.1 eV, has peaks of 12 at 2.3 eV, 15 at 2.9 eV and 2.0 at 6.6 eV.", "Light of 589 nm lies above the direct gap, so the index there is the real part of a complex one, which we haven't tested and which can change fast with the wavelength. The index doesn't rise from 656 nm to 486, where it is 3.44 and 2.74, so it has no Abbe number.", "Sunlight (AM1.5G) offers 66.8 mA/cm² above the band gap of 0.47 eV, of which a film 500 nm thick on a mirror, with no reflection at its front, absorbs 66.3. With only the radiative loss of a perfect absorber with that gap, a film's efficiency would be 13.2%.", "The onsets share the error of HSE06's gap. In our tests on 27 semiconductors to which it gave under 1 eV, HSE06 missed the measured gap by 0.2 eV on average.", "The remaining notes are on the crystal's structure and ground state.", "In r²SCAN+rVV10, a gap as narrow as this crystal's is often half the real one, or less."]}, "run_times": {"this_property": ["HSE06 single point (10 atoms, 4×4×4 k-mesh): 11 s on 16 vCPUs (Intel Xeon).", "HSE06 single point with band energies (10 atoms, 4×4×4 k-mesh, bands at 2 k-points): 14 s on 16 vCPUs (Intel Xeon).", "r²SCAN+rVV10 single point with independent-particle optics (10 atoms, 5×5×5 k-mesh, 123 bands, k·p interpolation between the k-points): 42 s on 4 vCPUs (Intel Xeon).", "r²SCAN+rVV10 single point with independent-particle optics (10 atoms, 5×5×5 k-mesh, 1 k-point for the optics, 44 empty bands): 22 s on 4 vCPUs (Intel Xeon).", "Together these used 11 vCPU-minutes."]}}